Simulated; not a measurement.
{"formula": "TiV3O9", "space_group": "Cc", "property": "orbital make-up of the electronic states", "method": {"name": "r²SCAN+U (U = 1.4 eV on Ti and 1 eV on V), with Löwdin's projections of the states", "program": "our DFT code", "known_error": "In our tests on eleven compounds of Cr to Ni, VASP's U, which acts on other orbitals than our DFT code's, gave the d states 1 to 9 points more of the valence edge, in one made the lowest empty state another band's, and moved the d states' centre up by up to 0.4 eV and the anion's p down by up to 0.6 in the five where those were compared, while another choice of orbitals often changes a share by 10 to 60% of itself."}, "notes": ["Our DFT code projects the states on free atoms' orbitals, made orthogonal by Löwdin's method, and our own script averages over energy, so counts and shares are approximate.", "A shell's centre is the mean energy of the middle 80% of its filled states, over all its element's atoms, and its marks are the means around their 10% and 90% points. Its count includes its share of the bonds, so a formally empty shell has one too.", "What a shell has below the lowest energy that is counted, as in the 2s bands of N, O and F, is left out, so its count can be short.", "Energies are from the valence-band top, and states are counted down to −12 eV. A shell may have gaps between its marks, so its centre is a mean and needn't be a level. Weight in a distant band can pull a mark far out, and the centre too.", "The U lowers the filled states of the shell that it acts on and raises the empty ones, so these figures depend on its size.", "The shares of the highest filled and the lowest empty state are means over any states that are degenerate with them. Those within 0.3 eV can differ, since a flatter band nearby can outweigh that state.", "The rest of the states lies in shells that aren't named, such as most elements' outer s, or in no orbital, as between the atoms. Most metals' empty p shells aren't projected on, so their neighbours' counts and shares take in part of that weight.", "The remaining notes are on the crystal's structure and ground state.", "r²SCAN+U can choose the wrong magnetic order, or give one to a crystal that really has none.", "A U can give moments to a compound with one d electron that really has none, as it does the metal SrVO₃, and VO₂, whose ions really pair."], "caution": "The crystal's structure or ground state is in some doubt; see the notes after the results.", "values": {"filled_shells": {"Ti 3d": {"electrons_per_atom": 1.8, "centre_eV": -5.29, "lower_mark_eV": -6.2, "upper_mark_eV": -3.4}, "V 3d": {"electrons_per_atom": 2.9, "centre_eV": -5.16, "lower_mark_eV": -6.3, "upper_mark_eV": -2.0}, "O 2p": {"electrons_per_atom": 4.8, "centre_eV": -4.38, "lower_mark_eV": -6.2, "upper_mark_eV": -2.6}}, "shares_within_0.3_eV_of_the_valence_band_top_percent": {"V 3d": 71, "O 2p": 22, "Ti 3d": 4, "the rest": 3}, "shares_within_0.3_eV_of_the_conduction_band_bottom_percent": {"V 3d": 61, "Ti 3d": 30, "O 2p": 8, "the rest": 1}, "shares_of_the_highest_filled_state_percent": {"V 3d": 68, "O 2p": 25, "Ti 3d": 3, "the rest": 4}, "shares_of_the_lowest_empty_state_percent": {"V 3d": 64, "Ti 3d": 32, "O 2p": 4}, "other_spins_edge_below_the_valence_band_top_eV": 2.25, "other_spins_edge_above_the_conduction_band_bottom_eV": 0.28, "top_and_bottom_have_opposite_spins": false}, "structure": {"cell": {"a": 14.106, "b": 6.979, "c": 10.124, "beta": 126.38}, "sites": [["Ti", "4a", 0, 0.2448, 0], ["V", "4a", 0.122, 0.4045, 0.813], ["V", "4a", 0.2529, 0.0284, 0.7527], ["V", "4a", 0.3684, 0.3984, 0.6767], ["O", "4a", 0.016, 0.355, 0.8392], ["O", "4a", 0.0832, 0.4531, 0.1502], ["O", "4a", 0.1428, 0.1008, 0.0914], ["O", "4a", 0.1919, 0.1824, 0.8141], ["O", "4a", 0.2449, 0.4921, 0.5018], ["O", "4a", 0.3278, 0.1636, 0.6968], ["O", "4a", 0.3495, 0.1224, 0.4046], ["O", "4a", 0.4087, 0.4691, 0.3404], ["O", "4a", 0.4776, 0.381, 0.6549]], "relaxed_in": "r²SCAN+U (U = 1.4 eV on Ti and 1 eV on V)", "starting_structure": "a calculated one from the Alexandria database"}, "ground_state": {"method": "r²SCAN+U", "program": "our DFT code", "energy_above_hull_meV_per_atom": 45, "magnetic_order": "ferromagnetic", "kind_of_order_is_decided_in_this_method": false}, "notes_on_the_results": {"notes": ["The remaining notes are on the crystal's structure and ground state.", "The magnetic order is undecided, since the lowest states are too close to rank with confidence.", "The electrons with a U may settle in several states, and this is the lowest that a search found in this cell."]}, "run_times": {"this_property": ["Our DFT code, r²SCAN+U single point with density of states (26 atoms, 5×5×5 k-mesh, 10×10×10 k-mesh for the density of states, spin-polarised): 7.0 min on 16 vCPUs (AMD EPYC)."]}}